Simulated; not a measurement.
{"formula": "ScAg4Zn5", "space_group": "P4/mmm", "property": "plasma frequency and Fermi velocity", "method": {"name": "r²SCAN", "program": "The DFT code and BoltzTraP2 26.3.1", "known_error": "In our tests on 28 metals, its plasma frequencies missed the measured ones by 13% in the median and were mostly too high, most of all in the magnets Fe and FeSn, at 1.7 and 2.6 times the measured."}, "notes": ["BoltzTraP2 interpolated the bands from 1155 irreducible k-points. The sums over the Fermi surface are at 300 K, without spin–orbit coupling. The plasma frequency is Drude's, unscreened. All electrons are taken to have one mean free path λ, which isn't calculated. Correlations that make electrons heavier are left out.", "These are the figures of the magnetic order that is given, and can change much with that order."], "caution": "The crystal's structure or ground state is in some doubt; see the notes after the results.", "values": {"plasma_frequency_eV": 6.35, "rms_fermi_velocity_1e5_m_per_s": 7.92, "resistivity_times_mean_free_path_1e-16_ohm_m2": 10.7, "lowest_plasma_frequency_eV": 5.72, "highest_plasma_frequency_eV": 6.64, "resistivity_times_mean_free_path_along_best_axis_1e-16_ohm_m2": 9.66, "resistivity_times_mean_free_path_along_worst_axis_1e-16_ohm_m2": 13.5}, "structure": {"cell": {"a": 3.143, "c": 16.274}, "sites": [["Sc", "1a", 0, 0, 0], ["Ag", "2g", 0, 0, 0.2104], ["Ag", "2g", 0, 0, 0.4035], ["Zn", "1d", 0.5, 0.5, 0.5], ["Zn", "2h", 0.5, 0.5, 0.1148], ["Zn", "2h", 0.5, 0.5, 0.3065]], "relaxed_in": "r²SCAN", "starting_structure": "a calculated one from the Alexandria database"}, "ground_state": {"method": "r²SCAN", "program": "dft", "energy_above_hull_meV_per_atom": 64, "magnetic_order": "antiferromagnetic", "kind_of_order_is_decided_in_this_method": false}, "notes_on_the_results": {"notes": ["The plasma frequency is 6.64 eV in the ab plane and 5.72 along c, with a root mean square of 6.35. On their own k-mesh, these sums have 0.40 states per eV and atom at the Fermi level.", "The resistivity times λ is 9.66 × 10⁻¹⁶ Ω m² in the ab plane and 13.5 along c, with a harmonic mean of 10.7.", "The remaining notes are on the crystal's structure and ground state.", "The magnetic order is undecided, since the lowest states are too close to rank with confidence. DFT often gives a metal weak moments that the real one lacks, so this one's may not be real."]}, "run_times": {"this_property": ["r²SCAN single point with band energies, 13 runs (20 atoms, 256 k-points, spin-polarised): from 33 s (bands at 42 k-points) to 2.3 min (bands at 320 k-points) on 16 vCPUs (AMD EPYC), summing to 19 min.", "BoltzTraP2, band interpolation and Boltzmann transport, 5 runs (20 atoms, 26 bands): from 10 s (42 irreducible k-points) to 32 s (1,155 irreducible k-points) on 4 vCPUs (Intel Xeon), summing to 2.0 min.", "Together these used 5.3 vCPU-hours."]}}